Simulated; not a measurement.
{"formula": "ZnSnP2", "space_group": "I-42d", "property": "point defect", "of": {"defect": "Li on Zn's site"}, "method": {"name": "DD-RSH-CAM supercell at one k-point, with the atoms held where r²SCAN left them after a search in PBEsol, and corrected for its size", "program": "VASP 6.6.1, with our DFT code for the band gap and the permittivities, and pydefect 0.10.1 for the correction", "known_error": "Four deep acceptors' levels were 0.4 to 1.2 eV deeper than measured."}, "notes": ["Charges from +1 to −1 were calculated, in a supercell of 48 atoms whose images lie 10.6 Å apart. There, at one mean-value k-point, away from Γ, VASP relaxed six defect structures with PBEsol, and then, with r²SCAN, the best at each charge that the defect held. A relaxation stops, often at its first step in the second functional, once it is predicted to gain under 4 meV more in the first or 8 meV in the second, and that gain is counted. One that runs out of steps may have up to 50 meV left. The size correction (after Kumagai and Oba) uses a static permittivity of 12.7 to 13.0 by axis.", "Only the nearest neighbours are listed, so longer bonds may be left out.", "A shallow level's depth isn't the hybrid's own, since the model takes its mass and permittivity from the study in r²SCAN.", "The remaining notes are on the crystal's structure and ground state.", "The gap in r²SCAN is typically 20 to 30% too narrow, by our tests."], "structure": {"cell": {"a": 5.65, "c": 11.325}, "sites": [["Zn", "4a", 0, 0, 0], ["Sn", "4b", 0, 0, 0.5], ["P", "8d", 0.2283, 0.25, 0.125]], "relaxed_in": "r²SCAN", "starting_structure": "a calculated one from the Materials Project"}, "values": {"host_band_gap_eV": 1.75, "stable_charges": [0, -1], "transition_levels": [{"charges": "0/-1", "above_valence_band_eV": 0.04, "below_conduction_band_eV": 1.71, "kind": "shallow acceptor"}]}, "ground_state": {"method": "r²SCAN", "program": "our DFT code", "energy_above_hull_meV_per_atom": 0, "magnetic_order": "none"}, "notes_on_the_results": {"notes": ["VASP then ran DD-RSH-CAM on two of the defect's structures and on the perfect cell, with the atoms held. Those are the states that were stable in r²SCAN or might become so, and the hybrid hasn't tested any other charge. The valence-band top is the perfect cell's highest level, moved by r²SCAN's step from its k-point to the true top, and the gap of 1.8 eV is DD-RSH-CAM's by our DFT code. These values leave out spin–orbit coupling, which narrows the ground state's gap by 0.02 eV. DD-RSH-CAM's share of exact exchange falls from 100% at short range to 10% at long range, which is the inverse of the crystal's electronic permittivity, and is half way between at 0.4 Å.", "As the Fermi level rises through the gap, the defect's charge goes from 0 to −1. (0/−1) is shallow: no deeper state of its hole was found, and a hydrogen-like model with a calculated band mass of 0.49 free-electron masses binds it by roughly 0.041 eV. No positive state was found to be stable in the gap.", "Counting from the valence-band top, the study from r²SCAN's energies, in HSE06's gap of 1.7 eV, has (0/−1) shallow, about 0.041 eV from the valence-band top by a hydrogen-like model.", "At a charge of −1, it has 4 P at 2.41 Å, where Zn had 4 P at 2.38 Å."]}, "run_times": {"this_property": ["Our DFT code, r²SCAN DFPT permittivity and Born charges with their ground state (8 atoms, 147 k-points, 8×8×8 k-mesh for the density and further k-points of its own for the field's response): 27 s on 16 vCPUs (AMD EPYC).", "Our DFT code, RPA@r²SCAN dielectric matrix at one q-point with its ground state (8 atoms, 4 k-points, 754 empty bands, 150 eV screening cutoff): 13 s on 16 vCPUs (AMD EPYC).", "Our DFT code, DD-RSH-CAM single point (8 atoms, 75 k-points): 29 s on 16 vCPUs (AMD EPYC).", "Our DFT code, DD-RSH-CAM's screened stand-in single point with band energies (8 atoms, 75 k-points, bands at 2 k-points): 41 s on 16 vCPUs (AMD EPYC).", "Our DFT code, r²SCAN single point (8 atoms, 75 k-points): 4 s on 4 vCPUs (AMD EPYC 9R45).", "Our DFT code, HSE06 single point with band energies (8 atoms, 75 k-points, bands at 2 k-points): 29 s on 16 vCPUs (AMD EPYC).", "Our DFT code, r²SCAN single point with band energies (8 atoms, 5×5×5 k-mesh, bands at 4 k-points): 10 s on 4 vCPUs (AMD EPYC).", "Our DFT code, r²SCAN DFPT Γ-point phonons, permittivity and Born charges with their ground state (8 atoms, 147 k-points, 8×8×8 k-mesh for the density and further k-points of its own for the field's response): 30 s on 16 vCPUs (AMD EPYC).", "pydefect, finite-size charge corrections, 6 runs: 2 to 3 s each on 4 vCPUs (AMD EPYC), summing to 13 s.", "Its runs, timed or not, include those on the perfect crystal, and the semilocal search for the defect's structures."]}}